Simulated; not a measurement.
{"formula": "MgHfCo4", "space_group": "F-43m", "property": "magnetic ground state among collinear orders", "method": {"name": "r²SCAN", "program": "dft", "known_error": "On metals of V to Ni other than oxides and halides in our tests, it told rightly whether a magnet has a net moment or is an antiferromagnet in 82 of 96, made strong magnets' net moments 14% too large on average, and gave moments to 13 of 22 that have no magnetic order. Its competing phases and elements may have used any of our builds. Put on one zero, their energies agreed within 0.13 meV per atom in nine of ten, but about one magnetic run in fifty ended in another state."}, "notes": ["The moments are spins alone, and a site's is that within a sphere whose radius is about 0.4 of its atom's shortest bond.", "The values with spin–orbit coupling rest on a further run, with no atom moved and the spins started along c. All the others leave it out.", "Moments that are too large can reverse the polarisation's sign, as they do in iron.", "r²SCAN puts the magnetic metals Cr, Fe and Co too low in energy beside many of their compounds, so one that has been made can seem unstable, most of all where that element is among its competing phases.", "In our tests r²SCAN made most magnetic metals' net moments too large, a few by over half. A weak moment can be several times too large, and even a large one may not be real."], "caution": "Some of these results are doubtful; see the notes after them.", "structure": {"cell": {"a": 6.836}, "sites": [["Mg", "4a", 0, 0, 0], ["Hf", "4c", 0.25, 0.25, 0.25], ["Co", "16e", 0.6245, 0.6245, 0.6245]], "relaxed_in": "r²SCAN", "starting_structure": "a calculated one from the Open Quantum Materials Database"}, "values": {"magnetic_order": "ferromagnetic", "kind_of_order_is_decided_in_this_method": true, "net_moment_μB_per_formula_unit": 5.39, "magnetisation_T": 0.79, "site_moments_μB": {"Mg": -0.07, "Hf": -0.35, "Co": 1.64}, "spin_polarisation_at_fermi_level_percent": -62, "with_spin_orbit": {"sizes_of_spin_moments_μB": {"Hf": 0.36, "Co": 1.57}, "net_spin_moment_μB_per_formula_unit": 5.07}, "without_it_on_the_same_k_points": {"sizes_of_spin_moments_μB": {"Hf": 0.37, "Co": 1.57}, "net_spin_moment_μB_per_formula_unit": 5.07}, "list_of_orders": [{"order": "parallel spins", "energy_meV_per_magnetic_atom": 0}, {"order": "spins opposed in none of the Co–Co pairs at 2.41 Å and half at 2.43 Å", "energy_meV_per_magnetic_atom": 68}, {"order": "spins opposed in none of the Co–Co pairs at 2.41 Å and 2/3 at 2.43 Å", "energy_meV_per_magnetic_atom": 86}, {"order": "spins opposed in half of the Co–Co pairs at 2.41 Å and none at 2.43 Å", "energy_meV_per_magnetic_atom": 92}]}, "ground_state": {"method": "r²SCAN", "program": "dft", "energy_above_hull_meV_per_atom": 10}, "notes_on_the_results": {"notes": ["By their coarse meshes of k-points, the list's energies can be several meV off.", "The polarisation is averaged over about 0.1 eV, and is negative since it favours the minority spin.", "The opposed moments on Hf are too small to count in the order's name, and over 0.5 μB they would make it ferrimagnetic.", "This is the lowest state found from nine collinear starts. The list's distances and energies, per Co, are from rougher runs with fewer k-points, on the structure relaxed from parallel spins. With the two compared states relaxed and with the full k-points, the best other state lies 63 meV per Co higher. The list leaves out further states, from +124 up."]}}